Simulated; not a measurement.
{"subject": "Diffusion of one S adatom on bare β-Si₃N₄(0001)", "series": ["Adatoms on bare β-Si₃N₄(0001), in which the adatom changes", "S adatoms on bare faces of compounds and semiconductors, in which the substrate changes"], "substrate": "The cell has H₁₈N₆₀Si₄₅ and one adatom, in 13.16 × 13.16 Å at 120°, and is 22.8 Å high. The slab was cut from the bulk crystal, with five atomic planes. Its lowest layers are held at the bulk's places, and their cut bonds are capped with H. Its top was annealed with the learned potential PET-MAD-S 1.6, and r²SCAN+rVV10 then chose among several forms. Its lattice constants are r²SCAN+rVV10's. This is the cleaved face, whose threefold Si and twofold N atoms have states in the gap. The crystal's own narrow channels run straight through the slab, to its held back. So a structure in which the slab's atoms have moved far can count some of that gain as binding. The clean slab was relaxed in each semilocal method, also from one random shake, which found nothing lower by over 0.02 eV.", "method": {"r²SCAN+rVV10": "Plane-wave PAW in the DFT code, with a cutoff of 510 eV (the middle of a smooth one), 2 × 2 k-points centred on Γ, Gaussian smearing of 0.01 eV extrapolated to zero, and a dipole correction. Spin is collinear, with a free moment. Each site and saddle is converged to 0.03 eV/Å on DFT's own forces, and each saddle's DFT curvature along its path is negative or nearly zero, unless a doubt says otherwise. Forces had an SCF tolerance of 1e-6 eV an atom, which is looser than the default. Each energy had the default, and the program's search for lower electronic states.", "rev-vdW-DF2": "Converged in the same way in the same cell, with a cutoff of 510 eV. r²SCAN+rVV10's points didn't give its barriers, so it had a search of its own, from those paths.", "PBEsol": "Converged in the same way in the same cell, with a cutoff of 510 eV. r²SCAN+rVV10's points didn't give its barriers, so it had a search of its own, from those paths.", "HSE06+D3(BJ)": "Single points on r²SCAN+rVV10's structures, at 510 eV, with the search for lower electronic states. D3 has its published weights, under which its coefficients can jump along a path, so the barriers are HSE06's without it. Only each route's highest saddle was repeated.", "search": "The learned potential PET-MAD-S v1.6.0 and then PET-OMAD-S v1.0.0, corrected to this case's 28 r²SCAN+rVV10 points, proposed the structures. From 17 unlike places it found 7 sites and traced 12 paths between sites. Exchange with the surface's atoms isn't covered. Every energy here is DFT's, but which sites a saddle joins, and the stability of each point in other directions, rest on that corrected potential. One more round let routes stop at minima beneath the surface that lie above the lowest site, and gave no clearly lower route on the corrected potential.", "left_out": "The energies have no zero-point or thermal part, and no spin–orbit coupling. The cell is neutral, and the surface has no defects but those named."}, "known_errors": ["Against 87 measured barriers on flat faces, mostly of metals, r²SCAN+rVV10's median error is 26% (0.08 eV), more often too high than too low, which misses our mark of 20%. Between cases that share an adatom or a substrate and differ by over 0.1 eV, it has the right order in 169 of 186 pairs, with a mean error of 47% of the mean difference. The measurements have errors too, and those of different laboratories sometimes differ severalfold. Only 9 of them aren't on metals (Ge(001), Si(001), TiO2(110), graphene), and there the median error is 31% (0.09 eV), or 26% in PBEsol.", "Against 26 measured adsorption energies of metal atoms, nearly all on metals, r²SCAN+rVV10's median error is 26% (0.53 eV; always guessing the measured median gives 15%), and it binds too strongly in 21. That misses our mark of 10%.", "A harder search from other starts, begun on another potential, was made for 19 random cases of this sort (4 slower ones, on the less symmetric faces above all, had not ended, and may do worse). It changed 1 of 18 barriers by over 0.03 eV (+0.12 eV), and 3 more had a value in only one of the searches. Rearranged structures are only met by chance, and it met one over 0.1 eV below the usual search's lowest in 4 of those cases. In one its lowest site was 0.1 eV (3%) lower.", "Thicker or wider slabs of this sort weren't tried with an adatom."], "meanings": "An adsorption energy is from the clean slab and the free atom, and is negative where the atom binds. A barrier for hopping is the highest saddle on the lowest route that was found from the adatom's lowest site to a copy of it, less that site's energy. A structure counts as rearranged, and not as a site, if an atom of the slab has left its place, or if the adatom lies over 2 Å below where it would touch the slab from above (by covalent radii).", "doubts": ["Some of these results are doubtful; see the notes after them."], "energies_eV": {"barrier for hopping, in the easiest direction": {"r²SCAN+rVV10": 1.436, "rev-vdW-DF2": 1.409, "PBEsol": 2.048, "HSE06": 1.601}, "adsorption energy": {"r²SCAN+rVV10": -3.749, "rev-vdW-DF2": -3.852, "PBEsol": -4.149, "HSE06+D3(BJ)": -3.867}, "adsorption energy in the rearranged structure": {"r²SCAN+rVV10": -4.296}}, "agreement_between_methods": ["The barrier for hopping spans 0.639 eV among these 4 methods, or 39% of their mean size.", "The adsorption energy spans 0.400 eV among these 4 methods, or 10% of their mean size.", "They agree on the sign of each energy that more than one of them gives."], "routes_in_r²SCAN+rVV10": {"barrier for hopping, in the easiest direction": "Routes of this height span the whole plane. On the corrected potential one of them has 4 moves, of 1.6, 2.4, 2.6 and 1.6 Å, and advances by (6.6, -3.8) Å."}, "sites_and_saddles_in_r²SCAN+rVV10": {"lowest site": {"nearest_neighbours_A": "1 N at 1.76, 1 Si at 2.24", "height_over_the_clean_slab's_outermost_atom_A": 1.03, "most_displaced_atom_of_the_slab": "Si, by 0.38 Å", "adatom's_Bader_charge_e": -0.24, "adatom's_Hirshfeld_moment_muB": 0.0, "highest_filled_and_lowest_empty_level_at_the_sampled_k_points_from_the_vacuum_eV": {"r²SCAN+rVV10": [-5.86, -4.36], "HSE06+D3(BJ)": [-6.38, -4.06]}, "atoms_around_the_adatom_A": "S 0.00 0.00 0.00; N 1.13 0.48 -1.26; Si -1.05 -1.52 -1.27; Si 0.18 0.72 -2.76; N -0.82 -0.65 -2.79; Si 2.79 0.60 -1.46; N -0.47 -3.04 -1.28; N -2.87 -1.62 -1.02; N -0.78 2.13 -2.67; N -3.06 1.22 -1.25; Si -3.74 -0.21 -1.48; Si -2.52 1.95 -2.65"}, "saddle of the hop": {"energy_over_the_lowest_site_eV": 1.436, "nearest_neighbours_A": "1 Si at 2.23, 1 N at 2.24, 1 N at 2.34, 1 Si at 2.65", "height_over_the_clean_slab's_outermost_atom_A": 0.75, "most_displaced_atom_of_the_slab": "Si, by 0.34 Å", "adatom's_Bader_charge_e": -0.43, "adatom's_Hirshfeld_moment_muB": 0.0, "highest_filled_and_lowest_empty_level_at_the_sampled_k_points_from_the_vacuum_eV": {"r²SCAN+rVV10": [-5.83, -4.36], "HSE06+D3(BJ)": [-6.33, -3.96]}, "adatom's_rough_share_of_the_motion_along_the_path": 0.79, "atoms_around_the_adatom_A": "S 0.00 0.00 0.00; Si -0.29 -1.95 -1.04; N 2.02 0.04 -0.96; N -2.07 0.60 -0.92; Si 1.06 0.20 -2.42; N 0.00 -1.14 -2.56; N 0.09 1.64 -2.45; N -2.08 -2.17 -0.75; Si -1.61 1.44 -2.38; Si -2.93 -0.77 -1.19; N 0.40 -3.43 -0.98; Si 3.63 0.15 -1.19; Si 0.78 3.22 -2.38; N 0.32 4.02 -0.98"}, "rearranged structure": {"energy_over_the_lowest_site_eV": -0.547, "nearest_neighbours_A": "1 N at 1.76, 1 Si at 2.18", "height_over_the_clean_slab's_outermost_atom_A": 1.01, "most_displaced_atom_of_the_slab": "Si, by 1.68 Å, with its neighbours 2 N at 1.68, 1 N at 1.73 Å", "adatom's_Bader_charge_e": -0.32, "adatom's_Hirshfeld_moment_muB": 0.0, "highest_filled_and_lowest_empty_level_at_the_sampled_k_points_from_the_vacuum_eV": {"r²SCAN+rVV10": [-5.9, -3.8]}, "atoms_around_the_adatom_A": "S 0.00 0.00 0.00; N 1.03 0.54 -1.32; Si -1.14 -1.35 -1.27; Si 0.09 0.82 -2.77; N -0.91 -0.60 -2.79; Si 2.71 0.20 -1.42; N -0.19 -2.82 -1.34; N -2.89 -1.67 -1.02; N -3.06 1.15 -1.24; Si 1.52 -2.76 -1.54; N 2.82 -1.74 -1.27; N -0.90 2.18 -2.67; N 3.41 1.88 -1.02; Si -3.82 -0.24 -1.48"}}, "in_the_other_searches": {"rev-vdW-DF2": {"lowest site": {"nearest_neighbours_A": "1 N at 1.76, 1 Si at 2.25", "size_of_the_adatom's_moment_muB": 0.0}, "saddle of the easiest hop": {"nearest_neighbours_A": "1 N at 1.79, 1 Si at 2.30", "size_of_the_adatom's_moment_muB": 0.0}}, "PBEsol": {"lowest site": {"nearest_neighbours_A": "1 N at 1.75, 1 Si at 2.20", "size_of_the_adatom's_moment_muB": 0.0}, "saddle of the easiest hop": {"nearest_neighbours_A": "1 N at 1.82, 1 Si at 2.12", "size_of_the_adatom's_moment_muB": 0.0}}}, "clean_surface": {"band_edges_on_a_Γ_centred_3x3_mesh_from_the_vacuum_eV": {"r²SCAN+rVV10": [-6.19, -3.34], "HSE06+D3(BJ)": [-6.75, -3.02]}, "the_same_at_the_k_points_of_the_adatom's_runs,_which_can_miss_the_edges": {"r²SCAN+rVV10": [-6.19, -3.35], "HSE06+D3(BJ)": [-6.75, -3.03]}}, "free_atom": {"moment_muB": {"r²SCAN+rVV10": 2.0, "rev-vdW-DF2": 2.0, "PBEsol": 2.0, "HSE06+D3(BJ)": 2.0}}, "notes_on_the_results": {"doubts": ["rev-vdW-DF2 converged on a lower minimum than the one given, which the search's last paths don't include, so it may have missed a lower site.", "PBEsol converged on a lower saddle than the one given, which the search's last paths don't include, so it may have missed a lower route.", "On the corrected potential, an endless route that avoids the lowest site has its top above that site by only 1.75 eV in PBEsol. So diffusion over long distances may need less than the barrier here, which includes leaving that site.", "The search met a structure in which the atom has gone beneath the surface, or displaced or reacted with its atoms, and which is 0.55 eV lower in r²SCAN+rVV10, 0.37 eV lower in rev-vdW-DF2 and 0.59 eV lower in PBEsol. So any barriers are those of a metastable adatom, and the barrier to that structure, which wasn't calculated, may be lower.", "In PBEsol a path between sites that is lower than the hop leads down into a rearranged structure, on the corrected potential. It wasn't counted as a hop, so the atom may well sink or react before it hops, and no rates are given."]}, "run_times": ["r²SCAN+rVV10 relaxation of a clean slab (123 atoms): 97 s on 16 vCPUs (AMD EPYC).", "search for sites and paths on the learned potential PET-MAD-S v1.6.0 (124 atoms): 2,750 s on 16 vCPUs (Intel Xeon).", "r²SCAN+rVV10 single points that steer the search in the DFT code, 9 runs (124 atoms): 240 to 356 s each on 16 vCPUs (AMD EPYC 9755, Intel Xeon, Intel Xeon 6975P-C).", "search for sites and paths on the learned potential PET-OMAD-S v1.0.0, corrected to the DFT points so far, 19 runs (124 atoms): 426 to 13,090 s each on 16 vCPUs (AMD EPYC, Intel Xeon).", "r²SCAN+rVV10 points that settle a minimum, and its search for lower states, in the DFT code, 2 runs (124 atoms): 242 to 298 s each on 16 vCPUs (Intel Xeon).", "r²SCAN+rVV10 points that settle a saddle, and its search for lower states, in the DFT code, 2 runs (124 atoms): 510 to 646 s each on 16 vCPUs (Intel Xeon).", "r²SCAN+rVV10 single point of a clean slab, with the search for lower states, in the DFT code (123 atoms): 93 s on 16 vCPUs (AMD EPYC).", "r²SCAN+rVV10 states of a free atom in the DFT code (1 atoms): 369 s on 8 vCPUs (AMD EPYC).", "r²SCAN+rVV10 single point of a clean slab, for its band edges, in the DFT code (123 atoms): 9 s on one H200.", "r²SCAN+rVV10 single points for the adatom's vibrations in the DFT code, 2 runs (124 atoms): 164 to 169 s each on 16 vCPUs (AMD EPYC 9755).", "rev-vdW-DF2 relaxation of a clean slab, 2 runs (123 atoms): 43 to 146 s each on 16 vCPUs (AMD EPYC).", "rev-vdW-DF2 single point of a clean slab, with the search for lower states, in the DFT code (123 atoms): 86 s on 16 vCPUs (AMD EPYC).", "rev-vdW-DF2 states of a free atom in the DFT code (1 atoms): 233 s on 8 vCPUs (AMD EPYC 9755).", "rev-vdW-DF2 points that settle a minimum, and its search for lower states, in the DFT code, 7 runs (124 atoms): 173 to 1,090 s each on 16 vCPUs (AMD EPYC, AMD EPYC 9755, Intel Xeon, Intel Xeon 6975P-C).", "rev-vdW-DF2 points that settle a saddle, and its search for lower states, in the DFT code, 4 runs (124 atoms): 243 to 5,428 s each on 16 vCPUs (AMD EPYC, Intel Xeon).", "rev-vdW-DF2 single points that steer the search in the DFT code, 22 runs (124 atoms): 115 to 670 s each on 16 vCPUs (AMD EPYC, AMD EPYC 9755, Intel Xeon, Intel Xeon 6975P-C).", "PBEsol relaxation of a clean slab, 2 runs (123 atoms): 29 to 96 s each on 16 vCPUs (AMD EPYC).", "PBEsol single point of a clean slab, with the search for lower states, in the DFT code (123 atoms): 79 s on 16 vCPUs (AMD EPYC).", "PBEsol states of a free atom in the DFT code (1 atoms): 117 s on 8 vCPUs (AMD EPYC).", "PBEsol points that settle a minimum, and its search for lower states, in the DFT code, 3 runs (124 atoms): 124 to 157 s each on 16 vCPUs (AMD EPYC, Intel Xeon).", "PBEsol points that settle a saddle, and its search for lower states, in the DFT code, 13 runs (124 atoms): 197 to 2,569 s each on 16 vCPUs (AMD EPYC, AMD EPYC 9755, Intel Xeon, Intel Xeon 6975P-C, Intel Xeon Platinum 8259CL, Intel Xeon Platinum 8375C).", "PBEsol single points that steer the search in the DFT code, 17 runs (124 atoms): 74 to 309 s each on 16 vCPUs (AMD EPYC, AMD EPYC 9755, Intel Xeon, Intel Xeon 6975P-C, Intel Xeon Platinum 8488C).", "HSE06+D3(BJ) single point of a clean slab, with the search for lower states, in the DFT code (123 atoms): 34 s on one H100.", "HSE06+D3(BJ) states of a free atom in the DFT code (1 atoms): 164 s on 8 vCPUs (AMD EPYC).", "HSE06+D3(BJ) single point of a clean slab, for its band edges, in the DFT code (123 atoms): 9 s on one H100.", "HSE06+D3(BJ) single points, with the search for lower states, in the DFT code (124 atoms): 75 s on one H100."]}